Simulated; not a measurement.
{"formula": "BaSr2Au4", "space_group": "I-42d", "property": "electric field gradients and quadrupole couplings", "method": {"name": "r²SCAN", "program": "dft", "known_error": "These runs use's own PAW data, which differ from the ground state's."}, "notes": ["The gradients are for atoms at rest. Vzz is the tensor's principal value of largest size. A coupling is the size of eQVzz/h, for the isotope's tabulated quadrupole moment Q (Stone, IAEA, INDC(NDS)-0833, 2021).", "Spin–orbit coupling is left out, which can move the gradients at and beside Au. In our tests it moved some heavy elements' by next to nothing, and Bi's in Bi₂Se₃ by over half."], "caution": "Some of these results are doubtful; see the notes after them.", "values": {"sites": {"Ba": {"Vzz_1e21_V_per_m2": -3.86, "asymmetry": 0.0, "isotope": "137Ba", "quadrupole_coupling_size_MHz": 22.0, "highest_NQR_line_MHz": 11.0}, "Sr": {"Vzz_1e21_V_per_m2": -1.0, "asymmetry": 0.97, "isotope": "87Sr", "quadrupole_coupling_size_MHz": 7.41, "highest_NQR_line_MHz": 1.13}, "Au": {"Vzz_1e21_V_per_m2": -10.5, "asymmetry": 0.47, "Vzz_axis": "at 87° to its shortest bond (to Sr)", "isotope": "197Au", "quadrupole_coupling_size_MHz": 139, "highest_NQR_line_MHz": 72.3}}}, "structure": {"cell": {"a": 9.295, "c": 9.611}, "sites": [["Ba", "4a", 0, 0, 0], ["Sr", "8d", 0.3565, 0.25, 0.125], ["Au", "16e", 0.0893, 0.1462, 0.3099]], "relaxed_in": "r²SCAN", "starting_structure": "a calculated one from the Alexandria database"}, "ground_state": {"method": "r²SCAN", "program": "dft", "energy_above_hull_meV_per_atom": 70, "magnetic_order": "none"}, "notes_on_the_results": {"notes": ["By Löwdin's projections in the DFT code, Au's d orbitals hold 9.74 electrons, and dxy + dx²−y² − (dxz + dyz)/2 − dz² is 0.00, with z along the axis of Vzz. These counts move charge from anions to cations, so they compare only between sites with like neighbours, and to about 0.03 electron. A positive imbalance makes Vzz more positive, but uneven p orbitals, which aren't counted, often outweigh it.", "The gradient at Au is less sure than the known error says. Those of linear gold(I) were 11 to 38% too small, and those of square-planar gold(III) up to 1.9 mm/s off, most of all where the measured one is near zero.", "At Ba and Sr, a coarser mesh of k-points may change the gradient by up to a quarter, or by 0.04 × 10²¹ V/m² where it is small.", "Where the asymmetry is near 1, Vzz's sign and axis say little.", "The remaining notes are on the crystal's structure and ground state.", "The crystal lies 70 meV per atom above another structure of this formula, one built by analogy with a form of BaSr₂Ag₄, in space group Immm."]}, "run_times": {"this_property": ["r²SCAN single point with electric field gradients (14 atoms, 8×8×8 k-mesh): 81 s on 4 vCPUs (Intel Xeon).", "r²SCAN single point with electric field gradients on a coarser k-mesh as a check (14 atoms, 6×6×6 k-mesh): 74 s on 4 vCPUs (Intel Xeon).", "r²SCAN single point (14 atoms, 6×6×6 k-mesh): 3.0 min on 4 vCPUs (Intel Xeon).", "Together these used 22 vCPU-minutes."]}}